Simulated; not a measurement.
{"formula": "SrMg3Zn2", "space_group": "P6/mmm", "property": "orbital make-up of the electronic states", "method": {"name": "r²SCAN, with Löwdin's projections of the states", "program": "our DFT code", "known_error": "In our tests on 61 crystals, our DFT code and VASP agreed within 0.05 eV on a centre and 1 point on a share nine times in ten, but another choice of orbitals often changes a share by 10 to 60% of itself, and typically moves a centre by 0.1 eV, or by 0.3 for an early metal's d and 0.7 for a metal's p."}, "notes": ["Our DFT code projects the states on free atoms' orbitals, made orthogonal by Löwdin's method, and our own script averages over energy, so counts and shares are approximate.", "A shell's centre is the mean energy of the middle 80% of its filled states, over all its element's atoms, and its marks are the means around their 10% and 90% points. Its count includes its share of the bonds, so a formally empty shell has one too.", "In our tests against measurement (in arXiv:1505.05245 and arXiv:2007.11150), r²SCAN put the d states of Zn and Cd 1.6 to 3.2 eV too high.", "Energies are from the Fermi level, and states are counted down to −17 eV. A shell may have gaps between its marks, so its centre is a mean and needn't be a level. Weight in a distant band can pull a mark far out, and the centre too.", "Densities of states are of both spins, and are converged to about 5%, except beside narrow peaks and in dips. Those at the Fermi level are averaged over about 0.1 eV, so beside a steep edge they take in its tail.", "The empty d shell of Sr is projected on for the shares, and not for the counts.", "The d shell of Sr is wide enough to take in part of the neighbours' states, so its weight at the Fermi level can be too high."], "caution": "Some of these results are doubtful; see the notes after them.", "structure": {"cell": {"a": 10.334, "c": 4.588}, "sites": [["Sr", "1a", 0, 0, 0], ["Sr", "2d", "1/3", "2/3", 0.5], ["Mg", "3f", 0.5, 0, 0], ["Mg", "6k", 0.2979, 0, 0.5], ["Zn", "6l", 0.1867, 0.3734, 0]], "relaxed_in": "r²SCAN", "starting_structure": "a calculated one from the Alexandria database"}, "values": {"filled_shells": {"Zn 3d": {"electrons_per_atom": 10.0, "centre_eV": -7.39, "lower_mark_eV": -7.5, "upper_mark_eV": -7.3}}, "states_at_the_fermi_level_per_eV_per_atom": 0.44, "mean_states_per_eV_per_atom_in_ranges_from_the_fermi_level": {"−1.5 to 0 eV": 0.46, "−0.3 to 0 eV": 0.51, "0 to 0.3 eV": 0.44, "0 to 1.5 eV": 0.44}, "shares_at_the_fermi_level_percent": {"Sr 4d": 30, "the rest": 69}, "states_at_the_fermi_level_per_eV_per_atom_of_its_element": {"Sr 4d": 0.8, "Zn 3d": 0.004}}, "ground_state": {"method": "r²SCAN", "program": "our DFT code", "energy_above_hull_meV_per_atom": 0, "magnetic_order": "none"}, "notes_on_the_results": {"notes": ["Within 1.5 eV of the Fermi level the density of states, per eV and atom and averaged over about 0.1 eV, is highest (0.54) at −0.35 eV. Within 1.5 eV of the Fermi level it is lowest (0.33) at −1.25 eV.", "The rest of the states lies in shells that aren't named, such as most elements' outer s, or in no orbital, as between the atoms. At the Fermi level it is so large that the named shells are a poor description. Most metals' empty p shells aren't projected on, so their neighbours' counts and shares take in part of that weight."]}, "run_times": {"this_property": ["Our DFT code, r²SCAN single point with density of states, 2 runs (18 atoms, 128 k-points, 896-point k-mesh for the density of states): 25 to 30 s each on 16 vCPUs (AMD EPYC).", "Of these, the runs added for the analysis of the shells (methods run: r²SCAN) used 8.0 vCPU-minutes.", "Of these, the runs added for the analysis of the Fermi level (methods run: r²SCAN) used 6.7 vCPU-minutes.", "A calculation may also rest on runs that weren't added for it."]}}